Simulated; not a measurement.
{"formula": "ZrSeS", "space_group": "P3m1", "property": "relaxed structure and ground state", "method": {"name": "rev-vdW-DF2", "program": "VASP 6.6.1", "in_general": "The crystal is relaxed with density functional theory in VASP, a plane-wave PAW code, using rev-vdW-DF2, a nonlocal van der Waals functional, with spin. DFT starts from a learned potential's guess (PET-MAD or PET-OMat) where that lies near the starting structure, and from the starting structure too where the guess goes far. A few collinear magnetic orders are tried wherever a moment survives, and the relaxation keeps the starting symmetry unless such an order lowers it. All this is at 0 K, for perfectly ordered crystals, without zero-point energy, spin–orbit coupling or a Hubbard U. VASP gives the energies, forces and stresses, and our own optimiser moves the atoms and the cell, with the stress corrected for the finite cutoff.", "caveats": ["Real crystals have S and Se mixed at random. This is an ordered model, with S on one side of each layer and Se on the other."]}, "values": {"volume_Å3_per_atom": 23.83, "density_g_per_cm3": 4.7, "formation_energy_eV_per_atom": -1.502, "band_gap_eV": 0.47, "least_direct_gap_eV": 1.2, "magnetic_order": "none"}, "structure": {"cell": {"a": 3.712, "c": 5.991}, "sites": [["Zr", "1a", 0, 0, 0], ["Se", "1b", "1/3", "2/3", 0.2746], ["S", "1c", "2/3", "1/3", 0.7659]], "relaxed_in": "rev-vdW-DF2", "starting_structure": "a calculated one from the Materials Project", "before_relaxation": {"space_group": "P3m1", "cell": {"a": 3.75, "c": 6.235}, "sites": [["Zr", "1a", 0, 0, 0], ["Se", "1b", "1/3", "2/3", 0.2591], ["S", "1c", "2/3", "1/3", 0.7784]]}}, "notes_on_the_results": {"notes": ["Relaxed ZrSeS: space group P3m1, 3 atoms in the primitive cell, 23.83 Å³ per atom, 4.70 g/cm³", "Neighbours: Zr has 3 S at 2.56 Å and 3 Se at 2.70 Å [ZrS₃Se₃ octahedron, angles 87 to 93°]. Se has 3 Zr at 2.70 Å. S has 3 Zr at 2.56 Å. The shortest Zr–Zr distance is 3.71 Å.", "The strongest bonds, judged by their lengths, form layers, and the shortest contact between those is Se–S at 3.64 Å.", "Formation energy: −1.502 eV per atom, from hcp Zr (space group P6_3/mmc), trigonal Se (space group P3_121) and orthorhombic S₈ (space group Fddd).", "Magnetism: no moments survive from a start with parallel spins.", "Band gap (rev-vdW-DF2): 0.47 eV, indirect, from Γ to L. The least direct gap is 1.20 eV, at Γ."]}, "run_times": {"this_calculation": ["VASP, rev-vdW-DF2 single point, 2 runs (3 atoms): 14 s (75 k-points, spin-polarised, light settings) and 21 s (384 k-points) on 16 vCPUs (Intel Xeon).", "The learned potential PET-OMat, finite-difference Hessian to precondition DFT's relaxation, 2 runs (3 atoms): 7 to 8 s each on 4 vCPUs (AMD EPYC).", "VASP, rev-vdW-DF2 relaxation, 2 runs (3 atoms): 59 s (320 k-points, 3 steps) and 1.8 min (144 k-points, 6 steps) on 16 vCPUs (AMD EPYC).", "VASP, rev-vdW-DF2 single point with band energies (3 atoms, 320 k-points, bands at 219 k-points): 43 s on 16 vCPUs (AMD EPYC).", "Together these used 67 vCPU-minutes."]}}